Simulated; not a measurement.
{"formula": "SnBi2As3", "space_group": "I4/mmm", "property": "Mössbauer parameters", "of": {"nucleus": "119Sn"}, "method": {"name": "r²SCAN+rVV10", "program": "dft", "known_error": "In our tests its isomer shifts missed 27 measured ones by 0.12 mm/s on average, and its splittings were typically a quarter off, and too large for tin(II)."}, "notes": ["The parameters are for atoms at rest. Velocities are for the γ ray of 23.87 keV. The splitting has the sign of eQVzz, for the excited level's tabulated quadrupole moment Q of −132 mb (Stone, IAEA, INDC(NDS)-0833, 2021).", "The isomer shift is against CaSnO₃ or SnO₂, from the density at the nucleus by a straight line that is fitted to the measured shifts of 27 sites. How well it ranks similar crystals hasn't been tested.", "Spin–orbit coupling is left out, which can move the gradients at and beside Sn and Bi. In our tests it moved some heavy elements' by next to nothing, and Bi's in Bi₂Se₃ by over half."], "structure": {"cell": {"a": 4.166, "c": 17.678}, "sites": [["Sn", "2a", 0, 0, 0], ["Bi", "4e", 0, 0, 0.3338], ["As", "2b", 0, 0, 0.5], ["As", "4e", 0, 0, 0.1629]], "relaxed_in": "r²SCAN+rVV10", "starting_structure": "a calculated one from the Alexandria database"}, "values": {"sites": {"Sn": {"isomer_shift_mm_per_s": 2.59, "quadrupole_splitting_mm_per_s": 0.12, "Vzz_1e21_V_per_m2": -1.49, "asymmetry": 0, "Vzz_axis": "along c (towards a neighbouring As)"}}}, "ground_state": {"method": "r²SCAN+rVV10", "program": "dft", "energy_above_hull_meV_per_atom": 52, "magnetic_order": "none"}, "notes_on_the_results": {"notes": ["By Löwdin's projections, Sn's valence shell holds 1.60 s and 2.10 p electrons, of which the p orbital along the axis of Vzz holds 0.70 electrons, and the two across it 0.70 each on average. These counts move charge from anions to cations, so they compare only between sites with like neighbours, and to about 0.03 electron. In our tests an imbalance of under 0.2 electron followed the gradient poorly. In a few test crystals an s electron was worth about +3.6 mm/s of shift, and a p electron −0.4.", "The remaining notes are on the crystal's structure and ground state.", "Spin–orbit coupling takes the ground state's density of states at the Fermi level from 0.39 to 0.52 per eV per atom."]}, "run_times": {"this_property": ["r²SCAN+rVV10 single point with electric field gradients (6 atoms, 2,700 k-points): 13 s on 16 vCPUs (AMD EPYC).", "r²SCAN+rVV10 single point with electric field gradients (6 atoms, 1,125 k-points): 19 s on 4 vCPUs (AMD EPYC).", "r²SCAN+rVV10 single point (6 atoms, 576 k-points): 21 s on 4 vCPUs (AMD EPYC).", "Together these used 6.1 vCPU-minutes."]}}